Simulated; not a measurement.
{"formula": "Ca3Au2Al3", "space_group": "Pnma", "property": "Bader charges", "method": {"name": "r²SCAN, with Bader's analysis of the density", "program": "our DFT code", "known_error": "In our tests on over 100 crystals, our DFT code's and VASP's mean charges of an element differed by 0.01 e in the median, and by about 0.3 e at most, in perchlorates, where our DFT code's match a calculation with all the electrons."}, "notes": ["Sites are numbered by element in the order of the structure's list, and are given only where an element's atoms differ by 0.05 e or more.", "A Bader charge is not an oxidation state: in a salt it's usually smaller, and in an alloy it also counts how the atoms share the space.", "Our own script averages the atoms' charges, and gives any maximum of the density on a bond between two like atoms of a non-metal or metalloid to those atoms.", "Electrons between the atoms, as in an electride, count as an atom's unless the density has a maximum there.", "The values leave out spin–orbit coupling."], "values": {"mean_charges_e": {"Ca": 1.36, "Au": -2.79, "Al": 0.49}, "charges_of_unlike_sites_e": {"Al1": -0.19, "Al2": 0.83}, "mean_basin_volumes_Å3": {"Ca": 15.0, "Au": 39.1, "Al": 21.2}}, "structure": {"cell": {"a": 8.226, "b": 15.498, "c": 5.863}, "sites": [["Ca", "4c", 0.1878, 0.25, 0.1173], ["Ca", "8d", 0.0401, 0.1097, 0.6159], ["Au", "8d", 0.1063, 0.6056, 0.8836], ["Al", "4c", 0.3435, 0.25, 0.6038], ["Al", "8d", 0.1804, 0.0362, 0.1159]], "relaxed_in": "r²SCAN", "starting_structure": "a calculated one from the Alexandria database"}, "ground_state": {"method": "r²SCAN", "program": "our DFT code", "energy_above_hull_meV_per_atom": 71, "magnetic_order": "none"}, "run_times": {"this_property": ["Our DFT code, r²SCAN single point with Bader charges (32 atoms, 120 k-points): 60 s on 16 vCPUs (Intel Xeon)."]}}